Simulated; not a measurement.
{"formula": "BaGe2P2", "space_group": "P4_2mc", "property": "vacancy", "of": {"defect": "Ge vacancy", "site": ["Ge", "4e", 0.1666, 0.5, 0.6174], "ends_as": "P on Ge's site beside a vacancy of P", "charge": 0}, "method": {"name": "r²SCAN supercell, relaxed in a fixed cell", "program": "dft", "known_error": "In 25 pure metals the vacancy's energy was 0.3 eV from the measured one on average and up to 1.1 eV off, and five vacancies other than O's in compounds with a gap were 0.2 to 1.1 eV too low; no alloy or metallic compound was checked, and of magnetic compounds only two oxides, whose O vacancies were 0.3 and 0.9 eV too high."}, "notes": ["It is in a supercell of 60 atoms that repeats every 10.8 Å.", "In the compound the chemical potential of Ge is at most its element's, and wherever it is lower, the vacancy costs less by as much.", "Only the neutral defect was calculated, though in a crystal with a gap a charged one may cost less.", "An element's sites are numbered in the order in which the structure lists them."], "structure": {"cell": {"a": 7.66, "c": 8.54}, "sites": [["Ba", "2a", 0, 0, 0], ["Ba", "2c", 0, 0.5, 0.0287], ["Ge", "4e", 0.1666, 0.5, 0.6174], ["Ge", "4e", 0.3321, 0.5, 0.369], ["P", "8f", 0.2349, 0.2503, 0.7588]], "relaxed_in": "r²SCAN", "starting_structure": "a measured one from the Crystallography Open Database"}, "values": {"formation_energy_with_its_atom_put_in_its_element_eV": 1.47, "element_as": "Ge (space group Fd-3m)", "change_of_net_moment_muB": 0.0}, "ground_state": {"method": "r²SCAN", "program": "dft", "energy_above_hull_meV_per_atom": 0, "magnetic_order": "none"}, "notes_on_the_results": {"notes": ["Of the sites that DFT relaxed, the cheapest is Ge1. With no atom moved, it would take 4.12 eV in a run without spin, and perhaps far less with spin.", "Relaxing moves the nearest atoms: 2 P by 0.18 to 2.23 Å inwards; 2 Ge by 0.07 Å inwards on average. One P atom moves into the empty site and leaves its own, so the defect is an antisite beside a vacancy of P. The distances that shorten by 0.4 Å or more, to under 3.6 Å, are 1 P–P from 3.83 to 2.20 Å and 2 Ge–P from 3.86 to 2.43 Å.", "The crystal's gap in r²SCAN is 0.87 eV, and the vacancy leaves no level deep in it, and no free electrons or holes.", "A learned potential (PET-OMat) gave DFT its first guess. It also pushed the atoms around this vacancy to look for other minima, and the lowest that it reached in that way led DFT to the same energy as another starting structure. A further starting structure for DFT, on one of the sites, had a new bond between two of the vacancy's anions. That gave no clearly lower form. Also relaxed: Ge1 from a starting structure with bonded anions, 0.43 eV higher (its largest move is P's 1.66 Å and its shortest new contact is P–P at 2.21 Å); Ge1 from the undistorted crystal, 2.27 eV higher (its largest move is Ge's 0.33 Å). A further site was relaxed only with that potential, which puts Ge2 higher, though it can misrank them.", "The remaining notes are on the crystal's structure and ground state.", "At its size, the gap in r²SCAN is typically 20 to 40% too narrow, by our tests, and can be under half the real one."]}, "run_times": {"this_property": ["The learned potential PET-OMat, relaxations of a supercell with a vacancy (59 atoms, 2 defect positions): 55 s on 16 vCPUs (AMD EPYC).", "r²SCAN relaxation in a fixed cell, 5 runs (9 k-points): from 42 s (59 atoms, 5 steps) to 2.9 min (59 atoms, 13 steps) on 16 vCPUs (Intel Xeon), summing to 6.8 min.", "r²SCAN single point, 10 runs (59 atoms): from 67 s (9 k-points) to 3.3 min (36 k-points) on 16 vCPUs (Intel Xeon), summing to 16 min.", "r²SCAN single point, 2 runs (20 atoms): 29 s (27 k-points) and 83 s (108 k-points) on 4 vCPUs (Intel Xeon).", "Together these used 6.6 vCPU-hours.", "Its runs, timed or not, include those on the perfect crystal, but not any shared ones behind its element's energy."]}}